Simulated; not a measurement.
{"series": "Wurtzites with 4 Zn on cation sites and 4 Zr on cation sites, in a cell of 48 formula units, stress-free", "what_changes": "the host", "about": "These values are gathered from the members' own records, and the series may have further members that aren't given here. A pair of members is compared in the methods that have both. The methods disagree on it if two put it in opposite orders, each by more than any stated margin, and it's otherwise too close to tell if one is within that margin. Signs are counted likewise. A percentage is null where the mean size is within the margin. Agreement between methods doesn't show that they're right.", "quantities": [{"quantity": "the rock salt phase's energy over the wurtzite phase's, in meV per formula unit", "methods_and_checks": ["DFT, from structures that the learned potential PET-MAD proposed. Each semilocal functional has its own relaxations, and any other method is a single point on those of r²SCAN+rVV10. Rock salt's cations are always quasi-random. The nearest checks against measurements follow, for r²SCAN+rVV10. The dopant's share past which rock salt is lower than wurtzite, against where it first appears in films: 33% off on 4 values (mark 25%). This missed our marks. It's 49% against 35 to 40% in AlScN, 37% against 58% in ZnMgO, and 19% against 30% in AlCrN."], "members": [{"member": "AlN", "r²SCAN+rVV10": 295.9, "r²SCAN": 339.1, "PBEsol": 208.5, "LDA": 197.9, "HSE06": 290.3}, {"member": "GaN", "r²SCAN+rVV10": 690.2, "r²SCAN": 745.4, "PBEsol": 660.9, "LDA": 673.6, "HSE06": 749.3}, {"member": "Al0.75Sc0.25N", "r²SCAN+rVV10": 109.5, "r²SCAN": 156.2, "PBEsol": 39.8, "LDA": 19.3, "HSE06": 120.6}], "agreement": {"margin": 2.0, "all methods": {"on_each_member's_sign": {"agree": 3, "disagree": 0}, "on_each_pair's_order": {"agree": 3, "disagree": 0}}, "r²SCAN against r²SCAN+rVV10": {"on_each_member's_sign": {"agree": 3, "disagree": 0}, "on_each_pair's_order": {"agree": 3, "disagree": 0}, "mean_difference": 48.4, "mean_absolute_difference_as_percent_of_the_mean_size": 13.2, "mean_absolute_difference_in_changes_between_members_as_percent_of_their_mean_size": 2.1}, "PBEsol against r²SCAN+rVV10": {"on_each_member's_sign": {"agree": 3, "disagree": 0}, "on_each_pair's_order": {"agree": 3, "disagree": 0}, "mean_difference": -62.1, "mean_absolute_difference_as_percent_of_the_mean_size": 17.0, "mean_absolute_difference_in_changes_between_members_as_percent_of_their_mean_size": 10.0}, "LDA against r²SCAN+rVV10": {"on_each_member's_sign": {"agree": 3, "disagree": 0}, "on_each_pair's_order": {"agree": 3, "disagree": 0}, "mean_difference": -68.3, "mean_absolute_difference_as_percent_of_the_mean_size": 18.7, "mean_absolute_difference_in_changes_between_members_as_percent_of_their_mean_size": 14.0}, "HSE06 against r²SCAN+rVV10": {"on_each_member's_sign": {"agree": 3, "disagree": 0}, "on_each_pair's_order": {"agree": 3, "disagree": 0}, "mean_difference": 21.5, "mean_absolute_difference_as_percent_of_the_mean_size": 6.9, "mean_absolute_difference_in_changes_between_members_as_percent_of_their_mean_size": 11.1}}}, {"quantity": "the wurtzite phase's gap, in eV", "methods_and_checks": ["DFT, from structures that the learned potential PET-MAD proposed. Each semilocal functional has its own relaxations, and any other method is a single point on those of r²SCAN+rVV10. The gap counts a defect's level. The nearest checks against measurements follow. The HSE06 gap, against AlScN, AlBN, AlYN and ZnMgO films: 12% off on 13 values (mark 10%); the changes are 39% off; 7 of 8 go the right way. This missed our marks."], "members": [{"member": "AlN", "r²SCAN+rVV10": 2.7, "r²SCAN": 2.72, "PBEsol": 2.34, "LDA": 2.32, "HSE06": 3.53}, {"member": "GaN", "r²SCAN+rVV10": 2.05, "r²SCAN": 2.06, "PBEsol": 1.61, "LDA": 1.8, "HSE06": 2.92}, {"member": "Al0.75Sc0.25N", "r²SCAN+rVV10": 2.34, "r²SCAN": 2.37, "PBEsol": 2.03, "LDA": 1.99, "HSE06": 3.16}], "agreement": {"margin": 0.03, "all methods": {"on_each_member's_sign": {"agree": 3, "disagree": 0}, "on_each_pair's_order": {"agree": 3, "disagree": 0}}, "r²SCAN against r²SCAN+rVV10": {"on_each_member's_sign": {"agree": 3, "disagree": 0}, "on_each_pair's_order": {"agree": 3, "disagree": 0}, "mean_difference": 0.02, "mean_absolute_difference_as_percent_of_the_mean_size": 0.8, "mean_absolute_difference_in_changes_between_members_as_percent_of_their_mean_size": 3.1}, "PBEsol against r²SCAN+rVV10": {"on_each_member's_sign": {"agree": 3, "disagree": 0}, "on_each_pair's_order": {"agree": 3, "disagree": 0}, "mean_difference": -0.37, "mean_absolute_difference_as_percent_of_the_mean_size": 15.7, "mean_absolute_difference_in_changes_between_members_as_percent_of_their_mean_size": 20.0}, "LDA against r²SCAN+rVV10": {"on_each_member's_sign": {"agree": 3, "disagree": 0}, "on_each_pair's_order": {"agree": 3, "disagree": 0}, "mean_difference": -0.327, "mean_absolute_difference_as_percent_of_the_mean_size": 13.8, "mean_absolute_difference_in_changes_between_members_as_percent_of_their_mean_size": 20.0}, "HSE06 against r²SCAN+rVV10": {"on_each_member's_sign": {"agree": 3, "disagree": 0}, "on_each_pair's_order": {"agree": 3, "disagree": 0}, "mean_difference": 0.84, "mean_absolute_difference_as_percent_of_the_mean_size": 35.5, "mean_absolute_difference_in_changes_between_members_as_percent_of_their_mean_size": 7.7}}}, {"quantity": "the barrier to uniform reversal by the layered hexagonal structure, in meV per formula unit", "methods_and_checks": ["DFT, from structures that the learned potential PET-MAD proposed. Each semilocal functional has its own relaxations, and any other method is a single point on those of r²SCAN+rVV10. A barrier is its top over the starting state, so it leaves out the larger climb from any lower structure on the way. Barriers have no measured values. The nearest checks against measurements follow, for r²SCAN+rVV10. The steepest slope of a uniform reversal's energy against its polarisation, in stress-free cells, against alloy films' coercive fields: 4.0 times as large on 9 values (mark 50%). This missed our marks. In clamped AlScN it's 6 times. Films switch by nuclei and moving walls. That slope's relative changes, against those of coercive fields: the changes are 39% off; 12 of 14 go the right way. This met our marks."], "members": [{"member": "AlN", "r²SCAN+rVV10": 189.9, "r²SCAN": 199.5, "PBEsol": 155.4, "LDA": 155.0, "HSE06": 185.4}, {"member": "GaN", "r²SCAN+rVV10": 362.2, "r²SCAN": 368.2, "PBEsol": 342.2, "LDA": 355.8, "HSE06": 361.8}, {"member": "Al0.75Sc0.25N", "r²SCAN+rVV10": 80.8, "r²SCAN": 90.5, "PBEsol": 50.6, "LDA": 44.8, "HSE06": 77.3}], "agreement": {"margin": 2.0, "all methods": {"on_each_member's_sign": {"agree": 3, "disagree": 0}, "on_each_pair's_order": {"agree": 3, "disagree": 0}}, "r²SCAN against r²SCAN+rVV10": {"on_each_member's_sign": {"agree": 3, "disagree": 0}, "on_each_pair's_order": {"agree": 3, "disagree": 0}, "mean_difference": 8.43, "mean_absolute_difference_as_percent_of_the_mean_size": 4.0, "mean_absolute_difference_in_changes_between_members_as_percent_of_their_mean_size": 1.3}, "PBEsol against r²SCAN+rVV10": {"on_each_member's_sign": {"agree": 3, "disagree": 0}, "on_each_pair's_order": {"agree": 3, "disagree": 0}, "mean_difference": -28.2, "mean_absolute_difference_as_percent_of_the_mean_size": 13.4, "mean_absolute_difference_in_changes_between_members_as_percent_of_their_mean_size": 5.2}, "LDA against r²SCAN+rVV10": {"on_each_member's_sign": {"agree": 3, "disagree": 0}, "on_each_pair's_order": {"agree": 3, "disagree": 0}, "mean_difference": -25.8, "mean_absolute_difference_as_percent_of_the_mean_size": 12.2, "mean_absolute_difference_in_changes_between_members_as_percent_of_their_mean_size": 10.5}, "HSE06 against r²SCAN+rVV10": {"on_each_member's_sign": {"agree": 3, "disagree": 0}, "on_each_pair's_order": {"agree": 3, "disagree": 0}, "mean_difference": -2.8, "mean_absolute_difference_as_percent_of_the_mean_size": 1.3, "mean_absolute_difference_in_changes_between_members_as_percent_of_their_mean_size": 1.5}}}, {"quantity": "the barrier on the lowest free path found, in meV per formula unit", "methods_and_checks": ["DFT, from structures that the learned potential PET-MAD proposed. Each semilocal functional has its own relaxations, and any other method is a single point on those of r²SCAN+rVV10. A barrier is its top over the starting state, so it leaves out the larger climb from any lower structure on the way. On a free path the rows of atoms needn't reverse in step, so its barrier depends on the cell's size. The main method is r²SCAN+rVV10. The other methods have only the saddle that is highest in the main one. Barriers have no measured values. The nearest checks against measurements follow, for r²SCAN+rVV10. The steepest slope of a uniform reversal's energy against its polarisation, in stress-free cells, against alloy films' coercive fields: 4.0 times as large on 9 values (mark 50%). This missed our marks. In clamped AlScN it's 6 times. Films switch by nuclei and moving walls. That slope's relative changes, against those of coercive fields: the changes are 39% off; 12 of 14 go the right way. This met our marks."], "members": [{"member": "AlN", "r²SCAN+rVV10": 85.4, "r²SCAN": 82.8, "PBEsol": 82.0, "LDA": 84.6, "HSE06": 82.4}, {"member": "GaN", "r²SCAN+rVV10": 107.1, "r²SCAN": 101.0, "PBEsol": 100.6, "LDA": 107.7, "HSE06": 97.5}, {"member": "Al0.75Sc0.25N", "note": "Its own record lists a doubt. In PBEsol and LDA no saddle was found near the free path's top, so it has no value there.", "r²SCAN+rVV10": 68.9, "r²SCAN": 69.3, "HSE06": 67.1}], "agreement": {"margin": 2.0, "all methods": {"on_each_member's_sign": {"agree": 3, "disagree": 0}, "on_each_pair's_order": {"agree": 3, "disagree": 0}}, "r²SCAN against r²SCAN+rVV10": {"on_each_member's_sign": {"agree": 3, "disagree": 0}, "on_each_pair's_order": {"agree": 3, "disagree": 0}, "mean_difference": -2.77, "mean_absolute_difference_as_percent_of_the_mean_size": 3.5, "mean_absolute_difference_in_changes_between_members_as_percent_of_their_mean_size": 17.0}, "HSE06 against r²SCAN+rVV10": {"on_each_member's_sign": {"agree": 3, "disagree": 0}, "on_each_pair's_order": {"agree": 3, "disagree": 0}, "mean_difference": -4.8, "mean_absolute_difference_as_percent_of_the_mean_size": 5.5, "mean_absolute_difference_in_changes_between_members_as_percent_of_their_mean_size": 20.4}, "PBEsol against r²SCAN+rVV10": {"on_each_member's_sign": {"agree": 2, "disagree": 0}, "on_each_pair's_order": {"agree": 1, "disagree": 0}, "mean_difference": -4.95, "mean_absolute_difference_as_percent_of_the_mean_size": 5.1, "mean_absolute_difference_in_changes_between_members_as_percent_of_their_mean_size": 14.3}, "LDA against r²SCAN+rVV10": {"on_each_member's_sign": {"agree": 2, "disagree": 0}, "on_each_pair's_order": {"agree": 1, "disagree": 0}, "mean_difference": -0.1, "mean_absolute_difference_as_percent_of_the_mean_size": 0.7, "mean_absolute_difference_in_changes_between_members_as_percent_of_their_mean_size": 6.5}}}, {"quantity": "the polarisation that reverses by the layered hexagonal structure, in μC/cm²", "methods_and_checks": ["DFT, from structures that the learned potential PET-MAD proposed. Each semilocal functional has its own relaxations, and any other method is a single point on those of r²SCAN+rVV10. The nearest checks against measurements follow, for r²SCAN+rVV10. The polarisation, against the remanent one of AlScN, AlBN, AlYN, AlGdN, GaScN and ZnMgO films: 7% off on 15 values (mark 10%); the changes are 37% off; 6 of 6 go the right way. This met our marks."], "members": [{"member": "AlN", "r²SCAN+rVV10": 125.0, "r²SCAN": 124.9, "PBEsol": 123.8, "LDA": 125.6}, {"member": "GaN", "r²SCAN+rVV10": 126.6, "r²SCAN": 126.2, "PBEsol": 126.4, "LDA": 128.8}, {"member": "Al0.75Sc0.25N", "r²SCAN+rVV10": 107.9, "r²SCAN": 108.7, "PBEsol": 105.5, "LDA": 105.6}], "agreement": {"margin": 0.3, "all methods": {"on_each_member's_sign": {"agree": 3, "disagree": 0}, "on_each_pair's_order": {"agree": 3, "disagree": 0}}, "r²SCAN against r²SCAN+rVV10": {"on_each_member's_sign": {"agree": 3, "disagree": 0}, "on_each_pair's_order": {"agree": 3, "disagree": 0}, "mean_difference": 0.1, "mean_absolute_difference_as_percent_of_the_mean_size": 0.4, "mean_absolute_difference_in_changes_between_members_as_percent_of_their_mean_size": 6.4}, "PBEsol against r²SCAN+rVV10": {"on_each_member's_sign": {"agree": 3, "disagree": 0}, "on_each_pair's_order": {"agree": 3, "disagree": 0}, "mean_difference": -1.27, "mean_absolute_difference_as_percent_of_the_mean_size": 1.1, "mean_absolute_difference_in_changes_between_members_as_percent_of_their_mean_size": 11.8}, "LDA against r²SCAN+rVV10": {"on_each_member's_sign": {"agree": 3, "disagree": 0}, "on_each_pair's_order": {"agree": 3, "disagree": 0}, "mean_difference": 0.167, "mean_absolute_difference_as_percent_of_the_mean_size": 1.4, "mean_absolute_difference_in_changes_between_members_as_percent_of_their_mean_size": 24.1}}}]}